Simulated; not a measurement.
{"material": "Pt₃In on ZnO(0001)", "family": "contacts to zinc oxide and gallium oxide", "design": {"semiconductor": "ZnO", "face": "(0001)", "contact": "Pt3In"}, "name": "Pt₃In on ZnO(0001)", "semiconductor": "ZnO", "semiconductor_face": "(0001)", "contact": "Pt3In", "contact_structure": "relaxed from COD 9009698", "contact_space_group": "Pm-3m", "spin": "none, so any magnetic order is left out", "terminating_element": null, "segregated_element": null, "method": "Periodic cells of alternating semiconductor and contact, each with two interfaces and its own orientation of the contact, which takes the strain. The learned potential PET-MAD chose each cell's endings and arrangement. Our DFT code then relaxed all but the semiconductor's middle in r²SCAN (PAW, 480 eV). A barrier joins r²SCAN's Fermi level to the bulk's HSE06 band edges through the electrostatic potential in that middle, with spin–orbit coupling in the valence edge. It is the named face's, and the interface energy is the mean of that face's and the opposite one's. The interface energy is against the bulk semiconductor and the strained contact, whose strain energy is the learned potential's, at the chemical potentials given, which are in the middle of any range that is left free, and against the pure element for any added atoms. That with no reservoir has each cell at the potentials that favour it least, of those that the two crystals allow. A relaxation has settled once its forces are under 0.12 eV/Å and the next step promises under 0.03 eV, or once they are under 0.35 eV/Å and two steps have gained under 0.03 eV.", "check_against_measurements": {"summary": "This method failed its comparison with measurements on such contacts. Against published electron barriers of 28 contacts on ZnO and β-Ga₂O₃, it was 0.57 eV off (root mean square), and 0.28 eV too low on average. The difference between two contacts was 0.75 eV off, which is worse than the 0.25 eV of predicting none, as it makes barriers vary with the metal far more than measured ones do. Compounds and interface energies are unchecked. That comparison came before the search was made to favour stoichiometric faces, and a rerun of most of its cases was still worse than predicting none. The calculated gaps of ZnO and β-Ga₂O₃ are only 2.50 and 4.19 eV, against a measured 3.35 (as quoted in Allen's thesis, University of Canterbury, 2008) and 4.88 (as quoted by Mock et al., Physical Review B 96, 245205, 2017), so hole barriers are probably too low. So these values are this method's, and aren't known to be a real contact's.", "properties": {}}, "notes": ["with one cell, the barrier is that of the arrangement found, and another search could give a different one", "on this polar face the barrier is rough, as the potential's slope in the semiconductor's middle is followed in a straight line to the face", "every interface is clean and at 0 K; the search lets the outer 3 to 4 Å of each crystal mix, which for a reactive metal can take up most or all of the contact, as that may be only 11 Å thick", "the search is short and can miss the lowest arrangement, and the barriers have no image lowering or band bending", "the k-mesh is shifted to leave out the zone's centre, so states at a band's very edge aren't sampled; a negative barrier means that the Fermi level lies in the band, and its size is rough", "VASP supplied the band edges' small steps from the k-mesh to the true extrema, and the spin–orbit shift", "in choosing the cells, any more or less O than a stoichiometric face has was priced at whichever end of the semiconductor's range of chemical potentials favours it least", "the search could add or remove outer atoms, so the element that meets the contact needn't be the one that usually ends this face"], "electron_barrier_eV": 0.78, "hole_barrier_eV": 1.72, "hse06_band_gap_eV": 2.5, "interface_energy_J_per_m2": 0.83, "interface_energy_with_no_reservoir_J_per_m2": 1.34, "values_are": "means over the cells", "cells_without_a_result": 0, "barrier_standard_error_eV": 0.27, "barrier_standard_error_is": "from the 0.27 eV by which such a contact's cells usually scatter", "chemical_potentials_against_the_elements_eV": {"Zn": -1.64, "O": -1.64, "Pt": -0.29, "In": -0.87}, "cells": [{"contact_face": "(111)", "contact_strains_percent": [-1.2, -1.2], "area_angstrom2": 27.3, "formula": "In7O27Pt15Zn27", "electron_barrier_eV": 0.78, "hole_barrier_eV": 1.72, "interface_energy_J_per_m2": 0.83, "rough_electron_barrier_at_the_opposite_face_eV": 0.02, "k_mesh": [6, 6, 1], "largest_force_eV_per_angstrom": 0.079, "relaxation_settled": true, "thickest_mixed_layer_angstrom": 0.0, "contact_atoms": 22, "contact_atoms_over_3.6_angstrom_from_the_semiconductors": 16, "structure_from_the_learned_potential": {"lattice_angstrom": [[0.0, 5.61, 0.0], [-4.858, -2.805, 0.0], [0.023, -0.041, 37.694]], "species": ["In", "Pt", "Pt", "Pt", "In", "In", "O", "O", "O", "Zn", "Zn", "Zn", "O", "O", "O", "Zn", "Zn", "Zn", "O", "O", "O", "Zn", "Zn", "Zn", "O", "O", "O", "Zn", "Zn", "Zn", "O", "O", "O", "Zn", "Zn", "Zn", "O", "O", "O", "Zn", "Zn", "Zn", "O", "O", "O", "Zn", "Zn", "Zn", "O", "O", "O", "Zn", "Zn", "Zn", "O", "O", "O", "Zn", "Zn", "Zn", "In", "Pt", "Pt", "Pt", "Pt", "Pt", "Pt", "In", "Pt", "In", "Pt", "Pt", "Pt", "In", "Pt", "Pt"], "cartesian_positions_angstrom": [[-1.627, 2.808, -15.08], [-4.037, -1.388, -15.017], [-4.053, 1.381, -15.015], [-1.648, 0.013, -15.017], [-0.008, 5.61, -12.89], [-3.247, -0.002, -12.855], [0.003, 5.611, -10.777], [-3.236, 0.002, -10.742], [-1.616, 2.806, -10.781], [-3.174, 1.912, -10.117], [-0.064, 1.903, -10.114], [-1.612, 4.602, -10.116], [-1.615, -0.929, -8.156], [-3.242, 1.87, -8.156], [-4.853, -0.938, -8.155], [-1.618, 2.805, -7.508], [-3.237, 0.0, -7.511], [-4.856, 2.804, -7.504], [-3.238, 0.001, -5.542], [0.001, 0.001, -5.538], [-1.619, 2.806, -5.541], [0.001, 1.871, -4.898], [-1.62, 4.676, -4.898], [-3.238, 1.869, -4.898], [0.0, 1.87, -2.929], [-1.619, 4.675, -2.929], [-3.239, 1.87, -2.929], [-3.239, 0.0, -2.296], [0.0, 0.0, -2.296], [-1.619, 2.805, -2.296], [-3.239, 0.0, -0.316], [0.0, 0.0, -0.316], [-1.619, 2.805, -0.316], [0.0, 1.87, 0.316], [-1.619, 4.675, 0.316], [-3.239, 1.87, 0.316], [0.0, 1.87, 2.296], [-1.619, 4.675, 2.296], [-3.239, 1.87, 2.296], [-3.239, 0.0, 2.929], [0.0, 0.0, 2.929], [-1.619, 2.805, 2.929], [-3.24, 0.0, 4.909], [-0.001, 0.0, 4.902], [-1.62, 2.805, 4.912], [0.0, 1.863, 5.533], [-1.616, 4.678, 5.533], [-3.246, 1.871, 5.533], [-1.608, -0.923, 7.514], [-4.855, -0.953, 7.514], [-3.256, 1.874, 7.514], [-1.621, 2.804, 8.092], [-3.241, -0.001, 8.116], [-0.001, -0.002, 8.191], [-1.62, 2.806, 10.057], [-3.242, 0.0, 10.094], [-4.859, 2.802, 10.2], [-3.19, 1.854, 10.79], [-0.013, 1.915, 10.788], [-1.661, 4.642, 10.789], [-4.851, 2.774, 13.221], [-2.43, 1.369, 13.231], [-2.413, 4.178, 13.232], [-4.847, -0.044, 13.24], [-1.601, -0.033, 15.61], [-4.042, 1.368, 15.612], [-4.035, -1.447, 15.613], [-1.608, 2.769, 15.579], [-3.225, 2.77, 17.946], [-3.226, -0.036, 17.938], [-0.8, 1.364, 17.945], [-0.797, 4.166, 17.947], [-4.844, -0.041, 20.286], [-4.844, 2.768, 20.294], [-2.412, 4.169, 20.286], [-2.418, 1.364, 20.288]]}, "structure_relaxed_in_r2scan": {"lattice_angstrom": [[0.0, 5.61, 0.0], [-4.858, -2.805, 0.0], [0.017, -0.04, 37.705]], "species": ["In", "Pt", "Pt", "Pt", "In", "In", "O", "O", "O", "Zn", "Zn", "Zn", "O", "O", "O", "Zn", "Zn", "Zn", "O", "O", "O", "Zn", "Zn", "Zn", "O", "O", "O", "Zn", "Zn", "Zn", "O", "O", "O", "Zn", "Zn", "Zn", "O", "O", "O", "Zn", "Zn", "Zn", "O", "O", "O", "Zn", "Zn", "Zn", "O", "O", "O", "Zn", "Zn", "Zn", "O", "O", "O", "Zn", "Zn", "Zn", "In", "Pt", "Pt", "Pt", "Pt", "Pt", "Pt", "In", "Pt", "In", "Pt", "Pt", "Pt", "In", "Pt", "Pt"], "cartesian_positions_angstrom": [[-1.626, 2.804, -15.111], [-4.044, -1.382, -15.008], [-4.043, 1.384, -15.016], [-1.648, -0.002, -15.016], [-0.006, 5.61, -12.901], [-3.241, 0.007, -12.85], [-0.0, 5.61, -10.785], [-3.239, -0.0, -10.711], [-1.619, 2.805, -10.762], [-3.183, 1.907, -10.117], [-0.06, 1.899, -10.116], [-1.615, 4.608, -10.116], [-1.614, -0.93, -8.142], [-3.245, 1.872, -8.143], [-4.856, -0.941, -8.142], [-1.619, 2.805, -7.514], [-3.238, 0.0, -7.519], [-4.858, 2.805, -7.503], [-3.238, 0.0, -5.54], [0.0, 0.0, -5.53], [-1.619, 2.805, -5.538], [0.001, 1.872, -4.904], [-1.621, 4.675, -4.904], [-3.237, 1.868, -4.904], [0.0, 1.87, -2.929], [-1.619, 4.675, -2.929], [-3.239, 1.87, -2.929], [-3.239, 0.0, -2.296], [0.0, 0.0, -2.296], [-1.619, 2.805, -2.296], [-3.239, 0.0, -0.316], [0.0, 0.0, -0.316], [-1.619, 2.805, -0.316], [0.0, 1.87, 0.316], [-1.619, 4.675, 0.316], [-3.239, 1.87, 0.316], [0.0, 1.87, 2.296], [-1.619, 4.675, 2.296], [-3.239, 1.87, 2.296], [-3.239, 0.0, 2.929], [0.0, 0.0, 2.929], [-1.619, 2.805, 2.929], [-3.24, -0.001, 4.901], [-0.001, -0.001, 4.891], [-1.62, 2.804, 4.905], [0.001, 1.861, 5.536], [-1.616, 4.68, 5.536], [-3.248, 1.871, 5.536], [-1.608, -0.92, 7.506], [-4.855, -0.959, 7.506], [-3.263, 1.872, 7.506], [-1.622, 2.803, 8.09], [-3.243, -0.002, 8.125], [-0.002, -0.004, 8.213], [-1.623, 2.806, 10.038], [-3.25, -0.002, 10.09], [-4.863, 2.797, 10.216], [-3.178, 1.851, 10.809], [-0.026, 1.923, 10.802], [-1.676, 4.633, 10.797], [-4.846, 2.766, 13.214], [-2.434, 1.377, 13.242], [-2.39, 4.164, 13.246], [-4.851, -0.068, 13.252], [-1.599, -0.034, 15.613], [-4.041, 1.368, 15.616], [-4.03, -1.439, 15.614], [-1.606, 2.767, 15.602], [-3.222, 2.78, 17.948], [-3.221, -0.032, 17.935], [-0.797, 1.366, 17.951], [-0.789, 4.17, 17.954], [-4.836, -0.038, 20.283], [-4.842, 2.773, 20.318], [-2.414, 4.183, 20.282], [-2.422, 1.366, 20.275]]}}], "notes_on_the_results": {"notes": ["the search could add or remove atoms at the chemical potentials given, as if from a reservoir, and the interface energy includes what that gained; had the two crystals been their only source, with pure elements left over, the same cells would give 1.34 J/m², or less if those elements reacted in turn"]}, "run_times": ["structure search with the learned potential PET-MAD, 2 runs (76 to 130 atoms): 382 to 544 s each on 16 vCPUs (AMD EPYC).", "r²SCAN relaxation in our DFT code (76 atoms): 84 s on 16 vCPUs (AMD EPYC).", "r²SCAN single point in our DFT code (76 atoms): 239 s on 16 vCPUs (AMD EPYC)."]}